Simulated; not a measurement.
{"formula": "VFe14Zn", "space_group": "Cmmm", "property": "magnetocrystalline anisotropy and orbital moments", "method": {"name": "r²SCAN with spin–orbit coupling, in the projected form, by second variation, summed by tetrahedra, without the spins' canting", "program": "dft", "known_error": "On 20 ferromagnetic metals in our tests, given their measured structures and orders, it had the measured easy direction for 16 and the anisotropy constant within a factor of two for 10, but another order can reverse its sign. r²SCAN has no unique form for spins that can tilt. On 60 random magnets with small cells, in the DFT code but with smearing, older PAW data and coarser k-meshes, the spin–orbit part in its multicollinear form, which we trust less, differed from the projected form's by a median of 21%, and had the other sign for 6."}, "notes": ["In the calculated order, spins are parallel out to 2.47 Å, and opposed in all of the Fe3–V pairs at 2.49 Å and in none of the Fe5–Fe6 pairs at 2.49 Å. An element's sites are numbered as they come in the structure. The real crystal's pattern can be another.", "The anisotropy field is 2K/M, the magnetic hardness is √(K/μ₀M²), and the bound on the energy product is for a coercivity as large as that field.", "The anisotropy is for 0 K, and includes the dipolar energy. We haven't tested the orbital moments against measurements.", "The remaining notes are on the crystal's structure and ground state.", "r²SCAN puts the magnetic metals Cr, Fe and Co too low in energy beside many of their compounds, so one that has been made can seem unstable, most of all where that element is among its competing phases.", "r²SCAN can give a metal moments that are too large, or that the real one lacks, and can choose the wrong order."], "values": {"anisotropy_constant_MJ_per_m3": 0.32, "anisotropy_energy_meV_per_magnetic_atom": 0.026, "easy_axis": "c", "hard_axis": "a", "direction_is_clear_of_the_k_point_error": true, "anisotropy_field_T": 0.39, "magnetic_hardness_parameter": 0.31, "bound_on_the_energy_product_kJ_per_m3": 522, "spin_magnetisation_T": 2.06, "orbital_moments_μB": {"spins along c": {"V": -0.026, "Fe1": 0.047, "Fe2": 0.047, "Fe3": 0.043, "Fe4": 0.049, "Fe5": 0.049, "Fe6": 0.05}, "spins along b": {"V": -0.026, "Fe1": 0.048, "Fe2": 0.049, "Fe3": 0.05, "Fe4": 0.046, "Fe5": 0.047, "Fe6": 0.044}}}, "structure": {"cell": {"a": 5.815, "b": 8.082, "c": 8.078}, "sites": [["V", "2a", 0, 0, 0], ["Fe", "2c", 0.5, 0, 0.5], ["Fe", "2d", 0, 0, 0.5], ["Fe", "4e", 0.25, 0.25, 0], ["Fe", "4f", 0.25, 0.25, 0.5], ["Fe", "8n", 0, 0.2518, 0.2504], ["Fe", "8o", 0.248, 0, 0.2536], ["Zn", "2b", 0.5, 0, 0]], "relaxed_in": "r²SCAN", "starting_structure": "a calculated one from the Alexandria database"}, "ground_state": {"method": "r²SCAN", "program": "dft", "energy_above_hull_meV_per_atom": 15, "magnetic_order": "ferrimagnetic"}, "notes_on_the_results": {"notes": ["Spin–orbit coupling is added to the collinear state by second variation. In r²SCAN the spin moments within atomic spheres are V −1.86, Fe1 2.81, Fe2 2.74, Fe3 2.60, Fe4 2.77, Fe5 2.71, Fe6 2.71, Zn −0.08 μB. The magnetic atoms are taken to be those of V, Fe1, Fe2, Fe3, Fe4, Fe5 and Fe6.", "The easiest direction is c. Spins along b cost 0.0255 meV per magnetic atom more, and along a, the hardest, 0.0416. The barrier between the first two is K = 0.323 MJ/m³, to within about 0.013 from the k-points and how they are summed.", "In meV per magnetic atom, the energy along b less that along c is made of +0.0327 from spin–orbit coupling in second variation with smearing, +0.0019 from removing the smearing and −0.0091 from the dipolar fields between the atoms (without a sample's shape). Half the change in each element's spin–orbit energy is V +0.0018, Fe +0.0305, Zn −0.0002. That splits what two elements cause together equally between them, and would add up to the first part if second order were exact.", "Orbital moments are means over a site's atoms, projected on orthogonalised (Löwdin) atomic orbitals, in second variation, and positive where parallel to the atom's spin.", "The dipolar part is summed over the spin density of the run without spin–orbit coupling. It leaves out each atom's field on itself, taking an atom to be all the points that lie nearest to it. With touching spheres as the atoms, it would be −0.0090 meV per magnetic atom, in place of −0.0091.", "In its projected form, r²SCAN sees the spin density only along the direction that is being tested, so a tilt of the spins away from that direction has no exchange field. Symmetry lets the spins cant when they lie along some of these directions. The projected form leaves out the energy of that canting, which can exceed the whole anisotropy, and reverse its sign.", "The finest k-mesh has 2,048 points. The directions' energies are summed on it by tetrahedra, which have no smearing but converge more slowly with the k-mesh. The density, the spin and orbital moments and the elements' shares have a Gaussian smearing of 0.1 eV. The PAW data and the cutoff, of 561 eV, are the defaults of the DFT code."]}, "run_times": {"this_property": ["r²SCAN single point (16 atoms, 256 k-points, spin-polarised): 34 s on 8 vCPUs (Intel Xeon).", "NumPy and SciPy, dipolar sum over the spin density: 7 s on 8 vCPUs (Intel Xeon).", "r²SCAN single point with force-theorem magnetic anisotropy, continued from the converged state (16 atoms, 256 k-points, 2,048-point k-mesh for the non-self-consistent bands, spin-polarised): 6.6 min on 8 vCPUs (Intel Xeon).", "Together these used 58 vCPU-minutes."]}}